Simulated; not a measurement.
{"formula": "CuNbS3", "space_group": "Pnma", "property": "point defect", "of": {"defect": "N on S's site", "site": ["S", "4c", 0.277, 0.25, 0.3988]}, "method": {"name": "r²SCAN supercell at one k-point, searched from several starting structures in PBEsol, corrected for its size, and set against HSE06's band edges", "program": "VASP 6.6.1, with our DFT code for the band edges and the permittivity, and pydefect 0.10.1 for the correction", "known_error": "Twenty-four acceptors' levels were 0.26 eV from measured ones on average, and mostly too deep; formation energies were 0.5 eV off for Schottky and Frenkel pairs, nearly all in halides, and a like calculation of neutral oxygen vacancies was 0.8 eV off."}, "notes": ["Charges from +1 to −1 were calculated, in a supercell of 60 atoms whose images lie 9.5 Å apart. There, at one mean-value k-point, away from Γ, VASP relaxed twelve defect structures with PBEsol, and then, with r²SCAN, the best at each charge that the defect held. A relaxation stops, often at its first step in the second functional, once it is predicted to gain under 4 meV more in the first or 8 meV in the second, and that gain is counted. One that runs out of steps may have up to 50 meV left. The size correction (after Kumagai and Oba) uses a static permittivity of 9 to 55 by axis, from our DFT code's perturbation theory with r²SCAN. That functional gives this crystal a direct gap of only 0.54 eV, so the permittivity is a rough one, from a coarse k-mesh that avoids the points of high symmetry. Of three sites it is on the one that is lowest at a charge of −1, by 0.37 and 0.67 eV in PBEsol. Its other charges were started only there, and on another site its levels may differ.", "N₂ is taken as no richer than at 1000 K and 1 bar, and all else is at 0 K.", "The remaining notes are on the crystal's structure and ground state.", "r²SCAN puts Cu's and Ag's filled d levels too high, so such a compound's gap is typically 0.6 to 1.1 eV too narrow, and can close."], "caution": "Some of these results are doubtful; see the notes after them.", "structure": {"cell": {"a": 9.542, "b": 3.512, "c": 11.926}, "sites": [["Cu", "4c", 0.2287, 0.25, 0.2132], ["Nb", "4c", 0.3944, 0.25, 0.8657], ["S", "4c", 0.277, 0.25, 0.3988], ["S", "4c", 0.4182, 0.25, 0.0986], ["S", "4c", 0.4157, 0.25, 0.6748]], "relaxed_in": "r²SCAN", "starting_structure": "a calculated one from the Open Quantum Materials Database"}, "values": {"host_band_gap_eV": 1.01, "stable_charges": [1, -1], "further_charges_may_be_stable": true, "transition_levels": [{"charges": "+1/-1", "above_valence_band_eV": 0.1, "below_conduction_band_eV": 0.91}], "formation_energy_with_fermi_level_at_valence_band_top_eV": {"+1": 2.67, "-1": 2.88}, "formation_energy_with_fermi_level_in_mid_gap_eV": 2.37, "growth_for_these_energies": {"favours_the_defect": "most", "chemical_potentials_from_elements_at_0_K_eV": {"N": -1.03, "S": -0.29}, "in_equilibrium_with": ["N₂ gas at 1000 K and 1 bar", "solid Cu₃NbS₄ from the Materials Project", "solid CuNb₂S₄ from our own calculations"]}}, "ground_state": {"method": "r²SCAN", "program": "our DFT code", "energy_above_hull_meV_per_atom": 0, "magnetic_order": "none"}, "notes_on_the_results": {"notes": ["Aligned by the mean electrostatic potential, HSE06's valence-band top lies 0.43 eV below r²SCAN's, and its conduction-band bottom 0.09 eV above r²SCAN's, whose gap is 0.50 eV with the supercell's settings. Unless it is said below, a deep level stays put while those edges move, so its depth changes by that edge's shift.", "The level (+1/−1) takes more than one electron at once, but there the charge 0 lies 0.06 eV higher by a hydrogen-like estimate, so near that a negative U isn't shown.", "At a charge of −1, it has 2 Nb at 1.94 Å and 1 Cu at 2.08 Å, where S had 1 Cu at 2.26 Å and 2 Nb at 2.43 Å, and lies 0.5 Å off the site. At a charge of +1, it has 1 S at 1.74 Å and 2 Nb at 1.98 Å, where S had 1 Cu at 2.26 Å and 2 Nb at 2.43 Å (of which 1 Cu is now 3.00 Å away), and lies 1.8 Å off the site, and one Cu atom has moved 0.8 Å away from the defect's site.", "The level (+1/−1) lies inside r²SCAN's own valence band, and would leave the gap if it moved with that edge to HSE06's. The level (+1/−1) lies so near the valence-band top that the charge +1 may not be stable. Only the nearest neighbours are listed, so longer bonds may be left out."]}, "run_times": {"this_property": ["Our DFT code, r²SCAN single point (20 atoms, 24 k-points): 18 s on 4 vCPUs (Intel Xeon).", "Our DFT code, HSE06 single point with band energies (20 atoms, 48 k-points, bands at 3 k-points): 2.5 min on 32 vCPUs (Intel Xeon).", "Our DFT code, r²SCAN single point with band energies (20 atoms, 48 k-points, bands at 4 k-points): 21 s on 4 vCPUs (Intel Xeon).", "Our DFT code, r²SCAN DFPT permittivity and Born charges with their ground state (20 atoms, 24 k-points): 5.8 min on 16 vCPUs (Intel Xeon).", "Our DFT code, r²SCAN DFPT Γ-point phonons with their ground state (20 atoms, 24 k-points): 45 min on 16 vCPUs (Intel Xeon).", "pydefect, finite-size charge corrections, 11 runs: 2 to 3 s each on 4 vCPUs (AMD EPYC), summing to 24 s.", "Its runs, timed or not, include those on the perfect crystal, and any on an element, but not those behind its hull of competing phases."]}}